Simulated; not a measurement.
{"formula": "K2PbS2", "space_group": "P2_1/c", "property": "electric field gradients and quadrupole couplings", "method": {"name": "r²SCAN+rVV10", "program": "dft", "known_error": "In our tests on 74 crystals, 83 quadrupole couplings of various elements lay typically 10% from the measured ones, and within 25% four times in five, though small ones can be far off."}, "notes": ["The gradients are for atoms at rest. Vzz is the tensor's principal value of largest size. A coupling is the size of eQVzz/h, for the isotope's tabulated quadrupole moment Q (Stone, IAEA, INDC(NDS)-0833, 2021). A site's number counts its element's sites in the structure's order.", "Spin–orbit coupling is left out, which can move the gradients at and beside Pb. In our tests it moved some heavy elements' by next to nothing, and Bi's in Bi₂Se₃ by over half.", "We haven't compared a gradient at Pb with measurement, so the known error doesn't cover it.", "The remaining notes are on the crystal's structure and ground state.", "With spin–orbit coupling a gap in r²SCAN+rVV10 is usually too narrow, so it needn't be nearer the real one than the gap without."], "caution": "The crystal's structure or ground state is in some doubt; see the notes after the results.", "structure": {"cell": {"a": 10.554, "b": 7.927, "c": 7.704, "beta": 104.45}, "sites": [["K", "4e", 0.0305, 0.2384, 0.0128], ["K", "4e", 0.3139, 0.6528, 0.0063], ["Pb", "4e", 0.3572, 0.1565, 0.9392], ["S", "4e", 0.1468, 0.5343, 0.2838], ["S", "4e", 0.4631, 0.5406, 0.7188]], "relaxed_in": "r²SCAN+rVV10", "starting_structure": "a calculated one from the Open Quantum Materials Database"}, "values": {"sites": {"K1": {"Vzz_1e21_V_per_m2": -1.67, "asymmetry": 0.61, "Vzz_axis": "at 81° to its shortest bond (to S)", "isotope": "39K", "quadrupole_coupling_size_MHz": 2.44, "highest_NQR_line_MHz": 1.29}, "K2": {"Vzz_1e21_V_per_m2": 1.53, "asymmetry": 0.62, "Vzz_axis": "at 22° to its shortest bond (to S)", "isotope": "39K", "quadrupole_coupling_size_MHz": 2.22, "highest_NQR_line_MHz": 1.18}, "Pb": {"Vzz_1e21_V_per_m2": -23.1, "asymmetry": 0.44}, "S1": {"Vzz_1e21_V_per_m2": 6.66, "asymmetry": 0.13, "isotope": "33S", "quadrupole_coupling_size_MHz": 11.2, "highest_NQR_line_MHz": 5.6}, "S2": {"Vzz_1e21_V_per_m2": -9.45, "asymmetry": 0.39, "isotope": "33S", "quadrupole_coupling_size_MHz": 15.9, "highest_NQR_line_MHz": 8.13}}}, "ground_state": {"method": "r²SCAN+rVV10", "program": "dft", "energy_above_hull_meV_per_atom": 18, "magnetic_order": "none"}, "notes_on_the_results": {"notes": ["The remaining notes are on the crystal's structure and ground state.", "Spin–orbit coupling narrows the gap in r²SCAN+rVV10 little, if at all. In our tests on such compounds of Pb, Bi or Po, that gap was typically 20 to 30% narrower than HSE06's, which may itself be too wide."]}, "run_times": {"this_property": ["r²SCAN+rVV10 single point with electric field gradients (20 atoms, 60 k-points): 11 s on 16 vCPUs (AMD EPYC)."]}}